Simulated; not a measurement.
{"formula": "Ni3(AsO4)2", "space_group": "P2_1/c", "property": "magnetic ordering temperature, exchange couplings and magnons", "method": {"name": "r²SCAN+U (U = 2.4 eV on Ni) fit to collinear orders' energies, with a classical Monte Carlo", "program": "The DFT code and UppASD 6.0.2", "known_error": "On oxides and fluorides with a U it was mostly too low, and came within a quarter of the measured ordering temperature for 7 of 9 in our first test but only 1 of 11 in a second, where it gave 0.1 to 2 times the measured one, and it was far too high for a ferromagnetic iodide."}, "notes": ["These values belong to the calculated collinear order, which may well not be the real one, and another order would have others.", "The couplings are from the energies of collinear orders, with the relaxed crystal held. 91 runs were made, in cells of up to 104 atoms. The k-meshes have 8 to 16 points.", "The model leaves out anisotropy, which can hold a collinear order against a small gain.", "The Curie–Weiss temperature is much rougher than an ordering temperature, and can have the wrong sign where couplings compete.", "A coupling's neighbours are the number of such pairs that an atom of its first site has, on average.", "With the same couplings, quantum spins S would have mean-field and Curie–Weiss temperatures (S + 1)/S times as large as these classical ones.", "With a U the couplings and magnons may still be too strong. Classical spins order too low, which can hide that in the temperature.", "An element's sites are numbered as they come in the structure.", "The remaining notes are on the crystal's structure and ground state.", "In our tests on oxides of divalent Mn or Ni, the gap in r²SCAN with a U was mostly too narrow, by up to 1.8 eV.", "r²SCAN+U can choose the wrong magnetic order, or give one to a crystal that really has none."], "caution": "Some of these results are doubtful; see the notes after them.", "values": {"neel_temperature_K": 19, "mean_field_temperature_K": 36, "curie_weiss_temperature_K": -29, "model_keeps_the_order": false, "magnon_bandwidth_meV": null, "mean_spins_with_what_they_induce_μB": {"Ni1": 2.0, "Ni2": 2.0, "Ni3": 2.0}, "chief_couplings": [{"pair": "Ni2–Ni3", "distance_Å": 2.96, "neighbours": 1, "spins": "parallel", "J_meV": 1.58}, {"pair": "Ni2–Ni3", "distance_Å": 3.3, "neighbours": 1, "spins": "opposed", "J_meV": -0.59}, {"pair": "Ni2–Ni3", "distance_Å": 3.59, "neighbours": 1, "spins": "opposed", "J_meV": -2.66}, {"pair": "Ni2–Ni3", "distance_Å": 4.89, "neighbours": 1, "spins": "opposed", "J_meV": 0.05}, {"pair": "Ni2–Ni3", "distance_Å": 5.37, "neighbours": 1, "spins": "opposed", "J_meV": 0.2}, {"pair": "Ni2–Ni3", "distance_Å": 5.82, "neighbours": 1, "spins": "parallel", "J_meV": 0.11}, {"pair": "Ni2–Ni3", "distance_Å": 6.03, "neighbours": 1, "spins": "parallel", "J_meV": 0.18}, {"pair": "Ni2–Ni3", "distance_Å": 6.4, "neighbours": 1, "spins": "parallel", "J_meV": -0.15}, {"pair": "Ni1–Ni2", "distance_Å": 2.97, "neighbours": 1, "spins": "parallel", "J_meV": 1.36}, {"pair": "Ni1–Ni2", "distance_Å": 3.59, "neighbours": 1, "spins": "parallel", "J_meV": 0.49}, {"pair": "Ni1–Ni2", "distance_Å": 4.96, "neighbours": 1, "spins": "parallel", "J_meV": 0.05}, {"pair": "Ni1–Ni2", "distance_Å": 5.05, "neighbours": 1, "spins": "opposed", "J_meV": 0.18}, {"pair": "Ni1–Ni2", "distance_Å": 5.07, "neighbours": 1, "spins": "opposed", "J_meV": 0.23}, {"pair": "Ni1–Ni2", "distance_Å": 5.62, "neighbours": 1, "spins": "parallel", "J_meV": 0.18}, {"pair": "Ni1–Ni2", "distance_Å": 5.76, "neighbours": 1, "spins": "opposed", "J_meV": 0.16}, {"pair": "Ni1–Ni2", "distance_Å": 5.79, "neighbours": 1, "spins": "opposed", "J_meV": 0.1}, {"pair": "Ni1–Ni2", "distance_Å": 6.0, "neighbours": 1, "spins": "opposed", "J_meV": 0.21}, {"pair": "Ni1–Ni2", "distance_Å": 6.02, "neighbours": 1, "spins": "opposed", "J_meV": 0.09}, {"pair": "Ni1–Ni1", "distance_Å": 3.01, "neighbours": 1, "spins": "opposed", "J_meV": 0.62}, {"pair": "Ni1–Ni1", "distance_Å": 5.15, "neighbours": 1, "spins": "opposed", "J_meV": 0.13}, {"pair": "Ni1–Ni1", "distance_Å": 5.56, "neighbours": 2, "spins": "parallel", "J_meV": 0.21}, {"pair": "Ni1–Ni1", "distance_Å": 5.78, "neighbours": 2, "spins": "parallel", "J_meV": -1.27}, {"pair": "Ni1–Ni1", "distance_Å": 6.6, "neighbours": 2, "spins": "opposed", "J_meV": -1.43}, {"pair": "Ni3–Ni3", "distance_Å": 3.11, "neighbours": 1, "spins": "opposed", "J_meV": 0.25}, {"pair": "Ni3–Ni3", "distance_Å": 4.88, "neighbours": 1, "spins": "opposed", "J_meV": 0.16}, {"pair": "Ni3–Ni3", "distance_Å": 5.65, "neighbours": 2, "spins": "parallel", "J_meV": 0.19}, {"pair": "Ni3–Ni3", "distance_Å": 5.78, "neighbours": 2, "spins": "parallel", "J_meV": -0.8}, {"pair": "Ni3–Ni3", "distance_Å": 6.34, "neighbours": 2, "spins": "opposed", "J_meV": -0.03}, {"pair": "Ni1–Ni3", "distance_Å": 3.6, "neighbours": 1, "spins": "opposed", "J_meV": -1.67}, {"pair": "Ni1–Ni3", "distance_Å": 3.82, "neighbours": 1, "spins": "opposed", "J_meV": -2.02}, {"pair": "Ni1–Ni3", "distance_Å": 4.96, "neighbours": 1, "spins": "parallel", "J_meV": -0.24}, {"pair": "Ni1–Ni3", "distance_Å": 5.1, "neighbours": 1, "spins": "parallel", "J_meV": 0.22}, {"pair": "Ni1–Ni3", "distance_Å": 5.18, "neighbours": 1, "spins": "parallel", "J_meV": -0.08}, {"pair": "Ni1–Ni3", "distance_Å": 5.59, "neighbours": 1, "spins": "opposed", "J_meV": -1.79}, {"pair": "Ni1–Ni3", "distance_Å": 5.71, "neighbours": 1, "spins": "opposed", "J_meV": -2.06}, {"pair": "Ni1–Ni3", "distance_Å": 5.89, "neighbours": 1, "spins": "opposed", "J_meV": -0.52}, {"pair": "Ni1–Ni3", "distance_Å": 6.27, "neighbours": 1, "spins": "opposed", "J_meV": -0.12}, {"pair": "Ni1–Ni3", "distance_Å": 6.37, "neighbours": 1, "spins": "parallel", "J_meV": 0.06}, {"pair": "Ni1–Ni3", "distance_Å": 6.49, "neighbours": 1, "spins": "parallel", "J_meV": -0.05}, {"pair": "Ni1–Ni3", "distance_Å": 6.61, "neighbours": 1, "spins": "parallel", "J_meV": -0.11}, {"pair": "Ni1–Ni3", "distance_Å": 6.66, "neighbours": 1, "spins": "parallel", "J_meV": -0.13}, {"pair": "Ni2–Ni2", "distance_Å": 5.1, "neighbours": 2, "spins": "opposed", "J_meV": -0.25}, {"pair": "Ni2–Ni2", "distance_Å": 5.55, "neighbours": 2, "spins": "parallel", "J_meV": 0.02}, {"pair": "Ni2–Ni2", "distance_Å": 5.78, "neighbours": 2, "spins": "parallel", "J_meV": -0.55}, {"pair": "Ni2–Ni2", "distance_Å": 6.39, "neighbours": 2, "spins": "opposed", "J_meV": -1.18}, {"pair": "Ni2–Ni2", "distance_Å": 6.49, "neighbours": 1, "spins": "opposed", "J_meV": -0.04}]}, "structure": {"cell": {"a": 5.776, "b": 9.574, "c": 10.203, "beta": 92.88}, "sites": [["Ni", "4e", 0.1162, 0.1348, 0.4657], ["Ni", "4e", 0.358, 0.1364, 0.216], ["Ni", "4e", 0.3614, 0.6228, 0.5578], ["As", "4e", 0.1254, 0.0561, 0.7953], ["As", "4e", 0.3663, 0.6565, 0.8812], ["O", "4e", 0.1139, 0.0044, 0.1325], ["O", "4e", 0.1179, 0.0072, 0.6356], ["O", "4e", 0.1327, 0.2329, 0.8057], ["O", "4e", 0.1553, 0.7326, 0.965], ["O", "4e", 0.368, 0.019, 0.3815], ["O", "4e", 0.3727, 0.5111, 0.3771], ["O", "4e", 0.3839, 0.7251, 0.729], ["O", "4e", 0.3969, 0.2444, 0.5468]], "relaxed_in": "r²SCAN+U (U = 2.4 eV on Ni)", "starting_structure": "a measured one from the Crystallography Open Database"}, "ground_state": {"method": "r²SCAN+U", "program": "dft", "energy_above_hull_meV_per_atom": 0, "magnetic_order": "antiferromagnetic"}, "notes_on_the_results": {"notes": ["They are fitted to E = −Σ J e·e over pairs of unit vectors, so a positive J favours parallel spins. There are 50 couplings, out to 7.3 Å, which take in those of longer bonds. Of the couplings, 4 are too small to tell from none, and taken as none. The fit has no separate term for one bond within that reach, at 6.58 Å, so its coupling is either missing or taken in by others. The fit misses the energies by 0.01 meV per spin, where those energies span 9.5 meV per spin.", "All of one atom's couplings add up to: Ni1 +8.94, Ni2 +7.66, Ni3 +11.0 meV. In such a sum each counts as positive where it favours this order. In the model, parallel spins lie 8.4 meV per spin above this order, with the structure held.", "Cooled in UppASD, the model ends in a spiral or canted state, 0.04 meV per spin below this order. That gain is 1.0% of the cooled state's energy. In that state the Ni1–Ni1 pairs at 5.78 Å that are parallel in this order have a mean cosine of +0.50, and the Ni3–Ni3 pairs at 5.78 Å that are parallel in this order have a mean cosine of +0.50.", "In a classical Monte Carlo (UppASD) the cooled state orders at 19 K, against 36 K in mean field. That state isn't the collinear order that was calculated, but is nearly level with it and has no net moment either, so its temperatures are taken for the crystal's."]}, "run_times": {"this_property": ["r²SCAN+U single point, 91 runs (spin-polarised): from 19 s (52 atoms, 16 k-points) to 76 s (104 atoms, 8 k-points) on 16 vCPUs (AMD EPYC), summing to 60 min.", "UppASD, classical Heisenberg Monte Carlo temperature scan with the model's ground state (12 spins and 174 couplings per cell, supercells of some thousands of spins): 57 s on 16 vCPUs (AMD EPYC).", "Together these used 16 vCPU-hours."]}}